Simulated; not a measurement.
{"formula": "LaTiMnGe2", "space_group": "I-4m2", "property": "magnetic moments under pressure", "method": {"name": "r²SCAN, from cells of slightly less and more volume with the shape and atoms relaxed, at 0 K", "program": "dft", "known_error": "In our tests of r²SCAN on three strongly magnetic metals, the net moment's fall with pressure was within 12% of the measured one in two of them, but three times too small in YFe₂, and in 29 crystals whose d ln m/d ln V was 1 or more, another meta-GGA found no magnetic order in half, and typically differed by a factor of two in the rest."}, "notes": ["The remaining notes are on the crystal's structure and ground state.", "r²SCAN can give a metal moments that are too large, or that the real one lacks, and can choose the wrong order."], "structure": {"cell": {"a": 4.191, "c": 11.516}, "sites": [["La", "2a", 0, 0, 0], ["Ti", "2c", 0, 0.5, 0.25], ["Mn", "2d", 0, 0.5, 0.75], ["Ge", "4e", 0, 0, 0.3835]], "relaxed_in": "r²SCAN", "starting_structure": "a calculated one from the Alexandria database"}, "values": {"log_moment_slope_with_log_volume": 0.77, "hydrostatic_bulk_modulus_GPa": 85.7}, "ground_state": {"method": "r²SCAN", "program": "dft", "energy_above_hull_meV_per_atom": 32, "magnetic_order": "antiferromagnetic"}, "notes_on_the_results": {"notes": ["With 2% less and more volume (steps of 0.02 in ln V), and the shape and atoms relaxed, in the same magnetic order, the pressure changes by +1.78 and −1.64 GPa, which is a bulk modulus of 85.7 GPa. Each 1% of volume changes a by 0.32% and c by 0.35%.", "The integral of the spin density's size, which is 1.03 μB per atom, changes by −1.55% when squeezed and by +1.52% when stretched, so d ln m/d ln V is 0.77."]}, "run_times": {"this_property": ["r²SCAN relaxation in a fixed cell, 5 runs (10 atoms, 432 k-points, spin-polarised): from 25 s (1 step) to 54 s (3 steps) on 16 vCPUs (Intel Xeon), summing to 3.0 min."]}}